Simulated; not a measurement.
{"formula": "MnPd", "space_group": "P4/mmm", "property": "Raman spectrum", "method": {"name": "harmonic modes at Γ, from force constants by displacements in r²SCAN", "program": "The DFT code, with our own scripts for the modes and their symmetries", "known_error": "In our tests on 8 metals, half of 23 measured Raman lines were met within 2.1%, but three were 13 to 15% off."}, "notes": ["Scattering by magnons is left out.", "The k-points can move a metal's low modes far: in our tests a denser mesh raised one by half in one metal, and made a large imaginary one real in another.", "The remaining notes are on the crystal's structure and ground state.", "r²SCAN can give a metal moments that are too large, or that the real one lacks, and can choose the wrong order.", "r²SCAN's large moments on Mn made several metals' volumes over 5% too large in our tests."], "caution": "The crystal's structure or ground state is in some doubt; see the notes after the results.", "structure": {"cell": {"a": 2.847, "c": 3.626}, "sites": [["Mn", "1a", 0, 0, 0], ["Pd", "1d", 0.5, 0.5, 0.5]], "relaxed_in": "r²SCAN", "starting_structure": "a calculated one from the Materials Project"}, "values": {"lines_allowed_by_symmetry": 0, "strongest_line_cm-1": null, "strongest_line_percent_of_area": null, "strongest_line_efficiency_1e-9_per_cm_per_sr": 0, "total_efficiency_1e-9_per_cm_per_sr": 0, "lines": [], "optical_modes_by_where_symmetry_allows_them": {"infrared": "A2u + Eu"}}, "ground_state": {"method": "r²SCAN", "program": "dft", "energy_above_hull_meV_per_atom": 0, "magnetic_order": "antiferromagnetic"}, "notes_on_the_results": {"notes": ["There is no first-order Raman line. Weaker scattering by pairs of phonons isn't calculated.", "A separate calculation of its harmonic spectrum, by frozen waves, found no imaginary mode at its own wavevectors.", "The remaining notes are on the crystal's structure and ground state.", "The crystal's relaxation began in space group Pm-3m with 2 atoms in the primitive cell, and didn't keep that symmetry.", "Against the structure on which the magnetic orders were first compared, the lowest one's relaxation strains the crystal by up to 15.3%."]}, "run_times": {"this_property": ["r²SCAN finite-difference Γ-point phonons with their ground state (4 atoms, 3,328 k-points, spin-polarised): 2.4 min on 16 vCPUs (AMD EPYC)."]}}